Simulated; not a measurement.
{"formula": "Cs2(HTe)(SeH)", "space_group": "Pm", "property": "electric field gradients and quadrupole couplings", "method": {"name": "r²SCAN+rVV10", "program": "dft", "known_error": "In our tests on 74 crystals, 83 quadrupole couplings of various elements lay typically 10% from the measured ones, and within 25% four times in five, though small ones can be far off."}, "notes": ["The gradients are for atoms at rest. Vzz is the tensor's principal value of largest size. A coupling is the size of eQVzz/h, for the isotope's tabulated quadrupole moment Q (Stone, IAEA, INDC(NDS)-0833, 2021). A site's number counts its element's sites in the structure's order.", "Spin–orbit coupling is left out, which can move the gradients at and beside Te. In our tests it moved some heavy elements' by next to nothing, and Bi's in Bi₂Se₃ by over half.", "Our tests had no ²H.", "The remaining notes are on the crystal's structure and ground state.", "The gap in r²SCAN+rVV10 is typically 20 to 30% too narrow, by our tests.", "With spin–orbit coupling a gap in r²SCAN+rVV10 is usually too narrow, so it needn't be nearer the real one than the gap without."], "values": {"sites": {"Cs1": {"Vzz_1e21_V_per_m2": 3.94, "asymmetry": 0.33, "Vzz_axis": "towards a neighbouring H", "isotope": "133Cs", "quadrupole_coupling_size_MHz": 0.327, "highest_NQR_line_MHz": 0.069}, "Cs2": {"Vzz_1e21_V_per_m2": 3.94, "asymmetry": 0.08, "Vzz_axis": "at 71° to the line to its nearest atom, an H", "isotope": "133Cs", "quadrupole_coupling_size_MHz": 0.327, "highest_NQR_line_MHz": 0.07}, "H1": {"Vzz_1e21_V_per_m2": 1.37, "asymmetry": 0.0, "isotope": "2H", "quadrupole_coupling_size_MHz": 0.094, "highest_NQR_line_MHz": 0.071}, "H2": {"Vzz_1e21_V_per_m2": 1.82, "asymmetry": 0.0, "isotope": "2H", "quadrupole_coupling_size_MHz": 0.126, "highest_NQR_line_MHz": 0.095}, "Te": {"Vzz_1e21_V_per_m2": 73.8, "asymmetry": 0.01}, "Se": {"Vzz_1e21_V_per_m2": 45.5, "asymmetry": 0.0}}}, "structure": {"cell": {"a": 4.905, "b": 5.877, "c": 7.659, "beta": 108.11}, "sites": [["Cs", "1a", 0, 0, 0], ["Cs", "1b", 0.4909, 0.5, 0.4994], ["H", "1a", 0.309, 0, 0.6617], ["H", "1b", 0.2288, 0.5, 0.8601], ["Te", "1a", 0.9916, 0, 0.4981], ["Se", "1b", 0.5071, 0.5, 0.0063]], "relaxed_in": "r²SCAN+rVV10", "starting_structure": "a calculated one from the Open Quantum Materials Database"}, "ground_state": {"method": "r²SCAN+rVV10", "program": "dft", "energy_above_hull_meV_per_atom": 61, "magnetic_order": "none"}, "notes_on_the_results": {"notes": ["The remaining notes are on the crystal's structure and ground state.", "The crystal's relaxation began in space group P1 with 6 atoms in the primitive cell, and ended within 0.03 Å of the higher symmetry of space group Pm."]}, "run_times": {"this_property": ["r²SCAN+rVV10 single point with electric field gradients (6 atoms, 224 k-points): 12 s on 16 vCPUs (Intel Xeon)."]}}